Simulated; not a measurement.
{"formula": "FeP4", "space_group": "C2/c", "property": "large polarons", "method": {"name": "r²SCAN, by Fröhlich's model and Feynman's solution of it, from the band masses, the Born charges and the vibrations at Γ", "program": "dft", "known_error": "In our tests on six simple semiconductors and halides, the electrons' coupling lay within 20% of the value that follows from measurements in five (listed by Devreese, arXiv:cond-mat/0004497) and was half of it in CuCl (whose measured phonon we took from memory), and holes, edges of d or f bands and compounds of Pb, Bi or Po weren't tested."}, "notes": ["Masses are in electron masses, at the polar phonons' energy from each band edge, and α is the Fröhlich coupling. The model leaves out short-range forces, which can trap a carrier whatever its α.", "Here k is in the reciprocal vectors of the cell that is given.", "The remaining notes are on the crystal's structure and ground state.", "The gap in r²SCAN is typically 20 to 30% too narrow, by our tests."], "caution": "Some of these results are doubtful; see the notes after them.", "structure": {"cell": {"a": 5.044, "b": 10.38, "c": 11.067, "beta": 91.23}, "sites": [["Fe", "4c", 0.25, 0.25, 0], ["Fe", "4e", 0, 0.576, 0.25], ["P", "8f", 0.0395, 0.407, 0.5498], ["P", "8f", 0.0605, 0.1032, 0.5241], ["P", "8f", 0.2009, 0.0721, 0.7161], ["P", "8f", 0.201, 0.2326, 0.2075]], "relaxed_in": "r²SCAN", "starting_structure": "a measured one from the Crystallography Open Database"}, "values": {"electron_frohlich_coupling": 0.186, "electron_polaron_binding_meV": 8.8, "electron_polaron_mass_m_e": 0.97, "hole_frohlich_coupling": 0.225, "hole_polaron_binding_meV": 11, "hole_polaron_mass_m_e": 1.0, "mean_longitudinal_polar_phonon_meV": 47}, "ground_state": {"method": "r²SCAN", "program": "dft", "energy_above_hull_meV_per_atom": 0, "magnetic_order": "none"}, "notes_on_the_results": {"notes": ["ε∞ is 16.07 and ε₀ is 19.5, and 1/ε∞ − 1/ε₀, as a mean over directions, is 0.0110. The longitudinal polar modes that screen most lie between 36 and 55 meV.", "Electrons, at the zone-boundary point k = (0, 1, 0): the conductivity mass is 0.94, and α uses ⟨√m⟩² = 0.98, over 2 bands. Summed over the polar modes, α is 0.19, and with a mean phonon of 47 meV the length √(ħ/2mω) is 9.1 Å. The polaron is bound by 8.8 meV, and its mass is 0.97. By direction and band, the masses run from about 0.40 to 3.5 or more, so one mass stands for them only roughly.", "Holes, at a point near k = (0.46, 0, 0.37): the conductivity mass is 0.95, and α uses ⟨√m⟩² = 1.4. Summed over the polar modes, α is 0.23, and with a mean phonon of 48 meV the length √(ħ/2mω) is 7.7 Å. The polaron is bound by 10.8 meV, and its mass is 1.0. With the band's anisotropy, the coupling adds to the polaron's mass, to first order, as α = 0.31 would in a round band. By direction and band, the masses run from about 0.38 to 4.6 or more, so one mass stands for them only roughly. Another valley at a point near k = (0.05, 1, −0.27), 0.12 eV further from the gap, is left out.", "Each band within 0.12 eV of an edge is calculated out to 0.4 Å⁻¹ from it, and interpolated smoothly between the calculated directions. The conductivity mass is from the carriers' mean squared speed in those bands, by Boltzmann's weights. Their kT is set to two fifths of the phonons' energy, so that a parabolic band's current would be carried at that energy.", "For the coupling and the range of masses, a band is taken as a parabola in each direction, which understates α and the polaron's mass where it flattens further out. Where it doesn't reach the phonons' energy, the parabola is fitted where it comes nearest to that, and is rough. In the coupling, a split-off band counts by its Boltzmann factor at 300 K, or is left out if it's over 0.04 eV away and flat in some direction. A polaron's mass is the conductivity mass times the factor that Feynman's whole solution gives for the ellipsoid that best fits its band.", "With so narrow a calculated gap, ε∞ and a light band's mass can be far off, and the polarons' values with them."]}, "run_times": {"this_property": ["r²SCAN DFPT Γ-point phonons, permittivity and Born charges with their ground state (20 atoms, 80 k-points, further k-points of its own for the field's response): 8 s on one H100 GPU.", "r²SCAN single point with band energies, 2 runs (20 atoms, 30 k-points): 8 s (bands at 98 k-points) and 16 s (bands at 190 k-points) on 16 vCPUs (AMD EPYC).", "r²SCAN single point with band energies, 5 runs (20 atoms, 30 k-points): from 10 s (bands at 1 k-point) to 21 s (bands at 15 k-points) on 4 vCPUs (Intel Xeon), summing to 72 s.", "r²SCAN single point with band energies (20 atoms, 30 k-points, bands at 169 k-points): 58 s on 4 vCPUs (Intel Xeon).", "Together these used 15 vCPU-minutes and 8 s of an H100."]}}